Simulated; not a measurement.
{"formula": "La3Pd4Zn4", "space_group": "C2/m", "property": "relaxed structure and formation energy", "method": {"name": "r²SCAN", "program": "dft", "known_error": "On alloys and other crystals with few anions or none in our tests, it missed measured formation enthalpies by 0.05 eV per atom and volumes by 1.5% on average. Its competing phases and elements may have used any of our builds. Put on one zero, their energies agreed within 0.13 meV per atom in nine of ten, but about one magnetic run in fifty ended in another state."}, "notes": ["A learned potential took the relaxation's first steps, and DFT finished it. No distortion of lower symmetry was looked for, except any that an order of spins or orbitals brings, so the crystal may be unstable against one.", "The hull is built from a list of measured and predicted phases of these elements, in the same method. Most of those were relaxed by a learned potential and then loosely by DFT, which in a few left the potential's cell as it was.", "In our tests the cohesive energies of 22 transition metals missed by 0.4 eV per atom on average, and a compound carries its elements' errors in proportion.", "The states at the Fermi level are averaged over about 0.1 eV.", "A label such as La1 counts that element's sites, in the structure's order.", "The formation energy is relative to double hcp La, fcc Pd (ferromagnetic in r²SCAN, unlike the real metal; the moments lower that metal by about 10 meV per Pd atom) and hcp Zn."], "values": {"formation_energy_eV_per_atom": -0.682, "energy_above_hull_meV_per_atom": 39, "cohesive_energy_eV_per_atom": 3.78, "band_gap_eV": 0.0, "states_at_fermi_level_per_eV_per_atom": 0.6, "unenhanced_sommerfeld_coefficient_mJ_per_K2_per_mol_of_atoms": 1.42, "density_g_per_cm3": 7.84, "volume_Å3_per_atom": 21.26, "magnetic_order": "none", "dimensions_of_bonding": 3, "is_polar": false, "nearest_neighbours_Å": {"Pd–Zn": 2.51, "La–Pd": 3.12}, "neighbours": {"La1": "8 Pd (4 at 3.12 and 4 at 3.40 Å), 4 Zn at 3.33 Å and 2 La at 4.03 Å", "La2": "6 Pd (2 at 3.19, 2 at 3.23 and 2 at 3.29 Å), 8 Zn at 3.21 to 3.54 Å and 2 La at 4.03 Å", "Pd1": "5 Zn (2 at 2.54, 1 at 2.56 and 2 at 2.61 Å) and 4 La (2 at 3.19 and 2 at 3.23 Å)", "Pd2": "2 Zn at 2.51 and 2.52 Å, 1 Pd at 2.75 Å and 6 La (2 at 3.12, 2 at 3.29 and 2 at 3.40 Å)", "Zn1": "4 Pd (2 at 2.54 and 2 at 2.61 Å), 4 Zn (2 at 2.95 and 2 at 2.97 Å) and 4 La (2 at 3.37, 1 at 3.53 and 1 at 3.54 Å)", "Zn2": "3 Pd (1 at 2.51, 1 at 2.52 and 1 at 2.56 Å) and 6 La (2 at 3.21, 2 at 3.26 and 2 at 3.33 Å)"}, "lowest_mixture_of_other_formulas": [{"formula": "LaPdZn", "space_group": "Pnma", "share_of_atoms": 0.562, "formation_energy_eV_per_atom": -0.723, "structure_is_from": "the Materials Project"}, {"formula": "LaPd2Zn3", "space_group": "P6/mmm", "share_of_atoms": 0.307, "formation_energy_eV_per_atom": -0.64, "structure_is_by_analogy": true}, {"formula": "La6Pd13Zn4", "space_group": "Im-3m", "share_of_atoms": 0.131, "formation_energy_eV_per_atom": -0.825, "structure_is_from": "the Materials Project"}], "energy_above_that_mixture_meV_per_atom": 28}, "structure": {"cell": {"a": 26.993, "b": 4.028, "c": 4.334, "beta": 96.97}, "sites": [["La", "2a", 0, 0, 0], ["La", "4i", 0.1475, 0, 0.6685], ["Pd", "4i", 0.306, 0, 0.7903], ["Pd", "4i", 0.4494, 0, 0.4138], ["Zn", "4i", 0.2516, 0, 0.2492], ["Zn", "4i", 0.4014, 0, 0.8762]], "relaxed_in": "r²SCAN", "before_relaxation": {"source": "a calculated one from the Alexandria database", "space_group": "C2/m", "cell": {"a": 27.467, "b": 3.986, "c": 4.371, "beta": 96.99}, "sites": [["La", "2a", 0, 0, 0], ["La", "4i", 0.1473, 0, 0.6616], ["Pd", "4i", 0.3078, 0, 0.7974], ["Pd", "4i", 0.4499, 0, 0.4205], ["Zn", "4i", 0.2524, 0, 0.2542], ["Zn", "4i", 0.4022, 0, 0.8836]]}}, "notes_on_the_results": {"notes": ["The crystal lies 39 meV per atom above another structure of this formula, one from the Materials Project in space group Immm. That structure has a formation energy of −0.721 eV per atom and 20.5 Å³ per atom, and is listed with 11 atoms in its primitive cell. On its own mesh of k-points, that structure's gap is zero in r²SCAN. The Materials Project or the COD lists a sample in that space group.", "No lower state came from starting with parallel or opposed spins."]}, "run_times": {"relaxation_and_ground_state": ["The learned potential PET-MAD, first guess at the structure, which DFT may not use (11 atoms): 18 s on 4 vCPUs (Intel Xeon).", "r²SCAN single point, 3 runs (11 atoms): from 16 s (144 k-points, light settings) to 31 s (49 k-points, spin-polarised) on 4 vCPUs (Intel Xeon), summing to 68 s.", "r²SCAN single point, 9 runs: from 12 s (11 atoms, 144 k-points, spin-polarised, light settings) to 56 s (22 atoms, 72 k-points, spin-polarised, light settings) on 16 vCPUs, summing to 3.2 min.", "r²SCAN relaxation (11 atoms, 196 k-points, 5 steps): 20 s on 16 vCPUs (Intel Xeon).", "r²SCAN single point with band energies (11 atoms, 200 k-points, bands at 264 k-points): 14 s on 16 vCPUs (AMD EPYC).", "Together these used 66 vCPU-minutes."]}}